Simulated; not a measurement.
{"formula": "Ti2AlC", "space_group": "P6_3/mmc", "property": "dilute substitutional solute", "of": {"solute": "Mn"}, "method": {"name": "r²SCAN supercell, relaxed in a fixed cell and corrected for its strain", "program": "dft", "known_error": "In pure non-magnetic metals, plain r²SCAN missed 22 measured heats of solution by 0.13 eV on average and up to 0.5, 32 changes of volume by 0.6 Å³ and up to 3.8, with transition metals' the worst, and 18 bindings with a vacancy by 0.07 eV and up to 0.2, and all three heats at saturation were 0.3 to 0.7 eV too high; no compound was checked."}, "notes": ["Those differ slightly, which adds to the error of any difference between the runs, and can by itself fail a check.", "One atom of Mn took the place of one of Al or Ti or C in a supercell of 96 atoms that repeats every 10.6 Å, and the atoms were relaxed in the fixed cell. Each of three unlike sites was calculated.", "No site between the atoms was calculated. Each relaxation kept its starting symmetry, so a lower form with less would have been missed. Zero-point motion and the entropy of vibrations are left out."], "structure": {"cell": {"a": 3.055, "c": 13.717}, "sites": [["Ti", "4f", "1/3", "2/3", 0.5834], ["Al", "2c", "1/3", "2/3", 0.25], ["C", "2a", 0, 0, 0]], "relaxed_in": "r²SCAN", "starting_structure": "a calculated one from the Materials Project"}, "values": {"replaces": "Al", "heat_of_solution_from_its_element_eV": 0.51, "chemical_potential_of_the_replaced_atom_for_that_heat_from_its_element_eV": -0.83, "heat_of_solution_at_saturation_eV": 0.74, "change_of_volume_Å3_per_solute_atom": -0.3, "solute_moment_μB": 4.1}, "ground_state": {"method": "r²SCAN", "program": "dft", "energy_above_hull_meV_per_atom": 0, "magnetic_order": "none"}, "notes_on_the_results": {"notes": ["Its heat of solution on Al is 0.51 eV, counted from antiferromagnetic δ-Mn (space group Im-3m, lower in r²SCAN than its usual form). That is for the growth of the host that favours the solute most, with a chemical potential, counted from the element at 0 K, of −0.83 eV for Al, in equilibrium with solid Ti₃C₂ from Alexandria and solid Ti₃AlC from the Materials Project. It would be 0.91 eV on Ti and 4.40 eV on C, in the growth that favours each. At saturation the heat on Al is 0.74 eV, with chemical potentials, counted from the elements at 0 K, of −0.08 eV for Mn and −0.68 eV for Al, in equilibrium with solid Ti₃AlC₂ from the Materials Project and solid Ti₂MnAl from the Materials Project. The higher that is, the less dissolves.", "Relaxing moves the nearest atoms: 6 Ti by 0.01 Å outwards on average; 6 Al by 0.04 Å inwards on average. By the cell's stress and the host's bulk modulus, each atom of Mn would shrink the crystal by 0.3 Å³, or 2% of a mean atom's volume. The Mn has a moment of 4.09 μB. A real solute's may fluctuate or be screened, which this calculation can't show, and its size and heat depend on it."]}, "run_times": {"this_property": ["Choice of a supercell: 2 s on 16 vCPUs (Intel Xeon).", "r²SCAN single point, 3 runs (8 atoms, 2,160 k-points): 13 to 14 s each on 4 vCPUs (AMD EPYC), summing to 41 s.", "r²SCAN single point, 5 runs (96 atoms): from 70 s (18 k-points, spin-polarised) to 4.6 min (180 k-points, spin-polarised) on 16 vCPUs (AMD EPYC), summing to 11 min.", "r²SCAN relaxation in a fixed cell, 8 runs (96 atoms, 18 k-points): from 37 s (4 steps) to 2.4 min (spin-polarised, 5 steps) on 16 vCPUs (AMD EPYC), summing to 11 min.", "r²SCAN single point (96 atoms, 180 k-points, spin-polarised): 51 min on 16 vCPUs (AMD EPYC).", "Together these used 19 vCPU-hours.", "Its runs, timed or not, include those on the perfect crystal, but not any shared ones behind its elements' energies and its competing phases."]}}